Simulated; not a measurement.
{"formula": "CaLaCu2Si2", "space_group": "P-3m1", "property": "plasma frequency and Fermi velocity", "method": {"name": "r²SCAN", "program": "The DFT code and BoltzTraP2 26.3.1", "known_error": "In our tests on 28 metals, its plasma frequencies missed the measured ones by 13% in the median and were mostly too high, most of all in the magnets Fe and FeSn, at 1.7 and 2.6 times the measured."}, "notes": ["BoltzTraP2 interpolated the bands from 512 irreducible k-points. The sums over the Fermi surface are at 300 K, without spin–orbit coupling. The plasma frequency is Drude's, unscreened. All electrons are taken to have one mean free path λ, which isn't calculated. Correlations that make electrons heavier are left out."], "values": {"plasma_frequency_eV": 3.63, "rms_fermi_velocity_1e5_m_per_s": 5.66, "resistivity_times_mean_free_path_1e-16_ohm_m2": 22.9, "lowest_plasma_frequency_eV": 1.15, "highest_plasma_frequency_eV": 4.37, "resistivity_times_mean_free_path_along_best_axis_1e-16_ohm_m2": 16.1, "resistivity_times_mean_free_path_along_worst_axis_1e-16_ohm_m2": 153}, "structure": {"cell": {"a": 4.123, "c": 8.452}, "sites": [["Ca", "1a", 0, 0, 0], ["La", "1b", 0, 0, 0.5], ["Cu", "2d", "1/3", "2/3", 0.2413], ["Si", "2d", "1/3", "2/3", 0.7514]], "relaxed_in": "r²SCAN", "starting_structure": "a calculated one from the Alexandria database"}, "ground_state": {"method": "r²SCAN", "program": "dft", "energy_above_hull_meV_per_atom": 6, "magnetic_order": "none"}, "notes_on_the_results": {"notes": ["The plasma frequency is 4.37 eV in the ab plane and 1.15 along c, with a root mean square of 3.63. On their own k-mesh, these sums have 0.33 states per eV and atom at the Fermi level.", "The resistivity times λ is 16.1 × 10⁻¹⁶ Ω m² in the ab plane and 153 along c, with a harmonic mean of 22.9."]}, "run_times": {"this_property": ["r²SCAN single point with band energies, 2 runs (6 atoms, 450 k-points): 13 s (bands at 84 k-points) and 18 s (bands at 198 k-points) on 4 vCPUs (AMD EPYC).", "r²SCAN single point with band energies, 3 runs (6 atoms, 450 k-points): from 9 s (bands at 320 k-points) to 11 s (bands at 512 k-points) on 16 vCPUs (AMD EPYC), summing to 30 s.", "BoltzTraP2, band interpolation and Boltzmann transport, 3 runs (6 atoms, 6 bands): from 5 s (84 irreducible k-points) to 7 s (512 irreducible k-points) on 4 vCPUs (AMD EPYC), summing to 17 s.", "Together these used 11 vCPU-minutes."]}}